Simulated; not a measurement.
{"property": "adsorption energy", "adsorbate": "Zr(NMe2)4", "adsorbate_name": "tetrakis(dimethylamido)zirconium", "adsorbate_formula": "C8H24N4Zr", "surface": "Ru(0001), with a quarter layer of O in hcp hollows (2×2)", "series": ["Adsorption of compounds of Zr on Ru(0001), with a quarter layer of O in hcp hollows (2×2), changing the ligands", "Adsorption of the compounds M(NMe2)4 on Ru(0001), with a quarter layer of O in hcp hollows (2×2), changing the central atom M", "Adsorption of Zr(NMe2)4 on metals with adsorbed O, changing the metal, with its usual cover of O", "Adsorption of Zr(NMe2)4 on the metals, nitrides and oxides that meet in selective deposition, changing the surface", "Adsorption of Zr(NMe2)4 on Ru(0001), changing how the surface is ended"], "definition": "The energy of the slab with one adsorbate, less those of the relaxed clean slab and the free adsorbate, so that a negative one means binding. It has no zero-point, thermal or spin–orbit term.", "method": "Plane-wave PAW DFT, with a dipole correction and Gaussian smearing of 0.2 eV, extrapolated to none. r²SCAN+rVV10 relaxed the slabs at a cutoff of 570 eV with a shifted 2×2 mesh, and their energies are single points with a shifted 3×3 mesh. rev-vdW-DF2 and vdW-DF2 each relaxed the lowest structure and its references again, with no search of its own (so a looser form may be lower in it) and with the slab scaled to its own lattice, at 510 eV (570 for vdW-DF2). The free adsorbate is in a box, at Γ with 0.01 eV of smearing, relaxed from a conformer that the learned potential OrbMol chose. The DFT code's cutoffs are the middle of a smooth edge, and its single points have its search for lower electronic states. The slab's runs have no spin.", "slab": "The slab was cut from the bulk crystal, with 4 atomic layers. The lowest 2 are held at the bulk's places. Its cell has 64 Ru and 4 O, and one adsorbate on one side, which is 0.99 per nm².", "search": "The learned potential PET-MAD with D3 and another learned potential proposed poses from 240 starts and 48 further moves. DFT took a few steps in 10 trials, and went on to relax 2. The search was for the whole molecule, and didn't look for its reactions, whose products may lie much lower. Starts were put in contact, so a barrier may lie between the gas and a structure here.", "known_errors": "This sort of face wasn't checked against measurements. On others r²SCAN+rVV10 mostly bound small adsorbates too strongly, with mean errors of 23% for atoms, radicals and CO on bare metals, 31% for other molecules there and 41% on bare conducting compounds. Against the RPA on its own structures, on Cu, Ru, Mo and TiN, r²SCAN+rVV10 bound molecules more strongly by 0.42 eV on average (44%, in 38 cases), and atoms and radicals by 0.45 eV (12%, in 17). rev-vdW-DF2 did so by 21% and 13%. In 70 random cases, two searches that were at least as thorough as this one differed by over 0.05 eV in five (by up to 1.2 eV, or about 50%), and in a sixth only one of them found a minimum with the molecule whole. So a lower structure is missed in a few per cent or more. In 25 cases, 1.3 to 2 times the area moved the energy by 0.02 eV on average (1%), and 0.19 at most. On ten metallic faces two more held layers moved CO's and O's energies by 0.06 eV on average (2%), and by 0.13 at most.", "adsorption_energy_eV": {"r²SCAN+rVV10": -3.33, "rev-vdW-DF2": -2.78, "vdW-DF2": -1.92}, "agreement": "The 3 functionals agree on the sign. They span 1.41 eV, or 42% of r²SCAN+rVV10's value.", "log10_of_the_desorption_rate_per_s": {"about": "Only an estimate, which takes the binding energy for the barrier. Its prefactor of 1e16 per second is assumed, and could be off by two or three powers of ten. Each 0.1 eV of error in the energy is about another, and r²SCAN+rVV10 mostly binds too strongly, so the true rate is probably higher, and may lie outside the range. A reaction may come first.", "150 °C": {"r²SCAN+rVV10": -24, "range_over_the_functionals": [-24, -7]}, "300 °C": {"r²SCAN+rVV10": -13, "range_over_the_functionals": [-13, -1]}}, "in_r²SCAN+rVV10": {"geometry": {"about": "A bond here is a distance within 0.4 Å of the sum of two covalent radii, or 0.3 Å with H.", "binding": "Its Zr is bonded to 1 O and 1 Ru of the surface; 2 of its N are each bonded to 1 Ru of the surface.", "bonds_to_the_surface": {"adsorbate Zr (which had bonds to 4 N) to surface Ru (which had 1 O among its neighbours)": {"ang": [2.83], "bond_index_ICOBI": [0.27]}, "adsorbate Zr (which had bonds to 4 N) to surface O (which had bonds to 3 Ru)": {"ang": [2.22], "bond_index_ICOBI": [0.41]}, "adsorbate N (which had bonds to 2 C and 1 Zr) to surface Ru": {"ang": [2.24, 2.24], "bond_index_ICOBI": [0.42, 0.43]}}, "height_of_its_lowest_N_over_the_outermost_O_ang": 1.13, "its_most_changed_bonds_free_and_adsorbed_ang": {"Zr–N": [[2.059, 2.423], [2.058, 2.387], [2.058, 2.072], [2.058, 2.062]], "C–N": [[1.443, 1.476], [1.443, 1.474], [1.448, 1.473], [1.448, 1.472]], "C–H": [[1.1, 1.084], [1.097, 1.087], [1.098, 1.091], [1.1, 1.093]]}, "largest_move_in_the_slab_but_for_H_ang": {"Ru": 0.17}, "shortest_distance_to_its_periodic_images_ang": 2.4}, "parts_of_the_energy_eV": {"straining_the_slab": 0.58, "straining_the_adsorbate": 2.87, "between_its_periodic_images_without_the_slab": -0.06, "joining_the_two_in_those_shapes": -6.72}, "rVV10's_term_within_the_whole_eV": -1.47, "bader_charges_e": {"net_on_the_adsorbate's_atoms": 0.31, "at_its_closest_bonds_before_and_after": {"surface Ru (which had 1 O among its neighbours)": [0.24, 0.02], "adsorbate Zr (which had bonds to 4 N)": [2.36, 2.36], "surface O (which had bonds to 3 Ru)": [-0.93, -1.08], "adsorbate N (which had bonds to 2 C and 1 Zr)": [-1.26, -1.14]}}, "dipole_of_the_free_adsorbate_debye": 0.03, "work_function_clean_and_covered_eV": [5.29, 3.85], "d_band_centre_of_the_clean_site_from_the_fermi_level_eV": {"Ru": -1.81}, "other_relaxed_structures": [{"binding": "Its Zr is bonded to 2 Ru of the surface; 1 of its N is bonded to 1 Ru of the surface; 2 of its H are each bonded to 1 Ru of the surface.", "closest_bonds": ["adsorbate Zr (which had bonds to 4 N) to surface Ru (which had 1 O among its neighbours), 3.19 Å", "adsorbate Zr (which had bonds to 4 N) to surface Ru (which had 1 O among its neighbours), 3.21 Å"], "energy_from_the_same_zero_eV": -2.77}], "structure": {"about": "In Å, from the slab's nearest atom, with z along the outward normal.", "cell_ang": [[10.788, 0.0, 0.0], [-5.394, 9.343, 0.0], [0.0, 0.0, 31.0]], "adsorbate": ["Zr -2.81 -3.02 1.63", "C -2.71 -5.79 3.11", "N -2.66 -4.34 3.20", "C -2.30 -3.94 4.54", "H -1.77 -6.24 3.46", "H -3.51 -6.20 3.74", "H -2.88 -6.12 2.09", "H -3.07 -4.21 5.28", "H -2.13 -2.86 4.61", "H -1.37 -4.44 4.86", "C 0.02 -4.54 1.74", "N -0.44 -3.26 1.17", "C 0.26 -2.23 1.96", "H 1.09 -4.70 1.56", "H -0.15 -4.55 2.82", "H -0.53 -5.39 1.32", "H 0.05 -2.37 3.03", "H -0.04 -1.23 1.67", "H 1.35 -2.31 1.83", "C -5.48 -4.68 1.74", "N -5.12 -3.36 1.18", "C -6.03 -2.41 1.85", "H -4.86 -5.48 1.32", "H -6.53 -4.92 1.56", "H -5.31 -4.67 2.83", "H -5.77 -1.38 1.61", "H -7.07 -2.59 1.55", "H -5.99 -2.55 2.93", "C -3.76 -1.12 3.65", "N -2.89 -1.13 2.48", "C -2.43 0.22 2.22", "H -4.14 -2.11 3.88", "H -3.21 -0.76 4.54", "H -4.62 -0.46 3.50", "H -1.70 0.25 1.42", "H -3.27 0.88 1.94", "H -1.96 0.65 3.12"], "nearest_atoms_of_the_slab": ["O 0.00 0.00 0.00", "O -5.38 0.00 0.02", "O -2.71 -4.67 0.14", "O -8.10 -4.71 0.01", "Ru -5.36 -3.18 -1.04", "Ru -0.07 -3.16 -1.03", "Ru -1.31 -5.54 -1.12", "Ru -4.10 -5.53 -1.13", "Ru -6.68 -5.55 -1.12", "Ru -1.43 -0.84 -1.13", "Ru 1.26 -5.54 -1.12", "Ru -2.71 -3.10 -1.20", "Ru -8.10 -3.06 -1.10", "Ru -6.83 -0.85 -1.11", "Ru -2.71 1.52 -1.19", "Ru 1.43 -0.86 -1.11", "Ru -3.97 -0.85 -1.10", "Ru -0.01 1.62 -1.13", "Ru -0.02 -7.72 -1.11", "Ru -2.71 -7.82 -1.20"]}}, "as_the_other_functionals_relaxed_it": {"rev-vdW-DF2": {"lattice_longer_by_percent": 0.5, "bond_from_its_Zr_to_Ru_ang": 2.84}, "vdW-DF2": {"lattice_longer_by_percent": 3.6, "binding": "Its Zr is bonded to 1 O of the surface; 2 of its N are each bonded to 1 Ru of the surface.", "bond_from_its_Zr_to_O_ang": 2.22}}, "orbital_levels_from_the_vacuum_eV": {"about": "An empty level within 1.2 eV of the vacuum is left out.", "r²SCAN+rVV10": {"free_adsorbate": {"highest_filled": -4.71}}}, "runs_below": "They are those on the slab with its adsorbate, and any that ran out of memory. The references' had like inputs, and are left out with their warnings. The first steps were stopped after six on purpose, which the DFT code can call a failure.", "run_times": ["run in the DFT code that needed more memory: 66 s on 8 vCPUs (AMD EPYC).", "relaxations with a learned potential, and not DFT (105 atoms): 21 s on one shared H100.", "search for poses with the learned potential PET-MAD-S 1.6.0 and D3 (105 atoms): 2,328 s on 16 vCPUs (AMD EPYC).", "r²SCAN+rVV10 first steps from several poses in the DFT code, 3 runs (105 atoms): 469 to 1,938 s each on 8 vCPUs (AMD EPYC, Intel Xeon).", "r²SCAN+rVV10 relaxation, 2 runs (105 atoms): 236 to 1,622 s each on 8 vCPUs (AMD EPYC, Intel Xeon).", "r²SCAN+rVV10 single point, 2 runs (105 atoms): 418 to 852 s each on 16 vCPUs (AMD EPYC, Intel Xeon).", "rev-vdW-DF2 relaxation (105 atoms): 368 s on 8 vCPUs (AMD EPYC).", "rev-vdW-DF2 single point (105 atoms): 303 s on 16 vCPUs (Intel Xeon).", "vdW-DF2 relaxation (105 atoms): 405 s on 8 vCPUs (AMD EPYC).", "vdW-DF2 single point (105 atoms): 116 s on 16 vCPUs (AMD EPYC)."]}